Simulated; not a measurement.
{"formula": "Mg8IrGa2", "space_group": "C2/m", "property": "optical response and colour of a metal", "method": {"name": "r²SCAN", "program": "dft", "known_error": "In our tests on 21 metals, its reflectance near 633 nm missed the measured one by 4 percentage points in the median, but by 19 to 28 in copper, TiN and AuAl₂, and in an earlier test by 38 in VN."}, "notes": ["The spectrum is that of independent particles, without local fields or spin–orbit coupling. The free electrons' damping isn't calculated, but taken as 0.1 eV. The transitions between bands are smeared by 0.1 eV, and their lifetimes, which would smooth peaks and dips, are left out.", "A reflectance is a flat surface's at normal incidence, and the colour is that of its mirror reflection in daylight. They and ε are means over polarisations. The film is free-standing and has that mean ε, and the sunlight is AM1.5G. The sphere is far smaller than the wavelength, and a value for a range is a mean over photon energy.", "The lowest plasmon is taken as the first energy at which ε₁ rises through zero with an ε₂ under 2, or under 5 if that zero is sharp. The strongest peak of energy loss can lie far higher. Over 8 eV ε₁ often grazes zero, so the plasmon can be many eV wide, and another zero could have counted. Its energy hasn't been tested against measurement."], "values": {"unscreened_plasma_energy_of_free_electrons_eV": 4.94, "least_unscreened_plasma_energy_over_polarisations_eV": 4.59, "polarisation_of_plasmon_and_onset": "in the direction in which the crystal conducts best", "lowest_plasmon_eV": 12.64, "interband_onset_eV": null, "reflectance_percent": {"450 nm": 67, "550 nm": 65, "633 nm": 66, "650 nm": 66}, "permittivity_at_633_nm": {"ε1": -9.8, "ε2": 29}, "interband_ε2": {"0.5 eV": 68, "0.75 eV": 42, "1 eV": 28, "1.25 eV": 27, "1.5 eV": 34, "2 eV": 27, "3 eV": 13, "5 eV": 3.2}, "plasmonic_quality_−ε1/ε2_at_633_nm": 0.34, "colour_CIELAB": {"L*": 85, "a*": 1, "b*": -1, "C*": 1}, "sunlight_absorbed_by_an_opaque_piece_percent": 33, "daylight_through_a_10_nm_film_percent": 16, "width_of_hyperbolic_range_eV": 0.0, "absorption_of_a_small_sphere_in_water_um2_per_um3": {"400 to 700 nm": 12, "700 to 1350 nm": 4.4}, "mean_interband_ε2_from_800_to_2500_nm": 36}, "structure": {"cell": {"a": 15.323, "b": 4.546, "c": 6.702, "beta": 114.18}, "sites": [["Mg", "4i", 0.1074, 0, 0.4252], ["Mg", "4i", 0.158, 0, 0.9214], ["Mg", "4i", 0.3197, 0, 0.7567], ["Mg", "4i", 0.4813, 0, 0.2114], ["Ir", "2a", 0, 0, 0], ["Ga", "4i", 0.3182, 0, 0.3247]], "relaxed_in": "r²SCAN", "starting_structure": "a calculated one from the Alexandria database"}, "ground_state": {"method": "r²SCAN", "program": "dft", "energy_above_hull_meV_per_atom": 33, "magnetic_order": "none"}, "notes_on_the_results": {"notes": ["The free electrons' plasma energy is 4.94 eV (5.1 at 9° from a, 5.1 along b and 4.6 nearly perpendicular to the ab plane). The plasmon is given for light polarised in the direction in which the crystal conducts best. With the transitions between bands, the lowest plasmon lies at 12.64 eV, where that polarisation's ε₁ rises through zero and ε₂, with the free electrons' part, is 0.30.", "Up to 8 eV, the mean ε₂ of the transitions between bands has a local peak of 34 at 1.6 eV. For light polarised in the direction in which the crystal conducts best, the ε₂ of the transitions between bands is already over 1 at 0.3 eV, the lowest energy that is looked at, so no onset is given. A clear window, in which it stays under 1 just above the plasmon, is looked for only where the plasmon lies under 5 eV.", "At 633 nm, depending on the polarisation, the reflectance runs from 62 to 69%, a contrast of 7 points.", "The absorption of a small sphere of it in water has no strong, clear peak between 0.5 and 5 eV, but rises to 128 μm² per μm³ by 5 eV. The sphere's plasmon needs ε₁ near −3.5 and a small ε₂.", "From 1.14 eV to 1.64 eV, ε₁ is negative for one polarisation and positive for another. But to count as hyperbolic it has to be larger in size than ε₂ in both, and no such range is 0.05 eV wide. Within that stretch it comes nearest at 1.48 eV, where ε is −8.4 + 35i at 23° from c and 9.7 + 39i along b."]}, "run_times": {"this_property": ["r²SCAN single point with independent-particle optics (11 atoms, 320 k-points, 80-point k-mesh for the optics, 130 bands, k·p interpolation between the k-points): 38 s on 16 vCPUs (AMD EPYC)."]}}